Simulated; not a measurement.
{"formula": "Ag3(NO3)2(N3)", "space_group": "Cmc2_1", "property": "Seebeck coefficient against doping and temperature", "of": {"carriers": "electrons"}, "method": {"name": "Boltzmann equation at a constant relaxation time, on HSE06's bands with spin–orbit coupling, as our own script fitted them to its levels and r²SCAN's", "program": "The DFT code and BoltzTraP2 26.3.1", "known_error": "In our only tests with gaps over 1 eV in r²SCAN, on three oxides and TiCoSb, whose gaps reach 2.2 eV, it fell short of all 14 measured coefficients, typically by a third. Our checks add no k-points between the lines that a note describes, so a value can occasionally be off by several times what they show, above all where many bands cross near an edge, as in a supercell."}, "notes": ["Each mass is that of one parabolic band with as many electrons and the same conductivity or Seebeck coefficient.", "The values without an axis are for grains of all orientations side by side.", "While one sign of carrier conducts, the coefficient depends on how the relaxation time changes with energy, and not on its length. The second set of values has scattering in proportion to the density of states, which in doped crystals missed measurements by more, nearly always falling short, and sometimes had the wrong sign.", "The highest power factor is sought among the dopings of 10¹⁷ to 10²¹ per cm³ that give the coefficient the carriers' own sign, and leave the Fermi level within 0.5 eV of the gap.", "Doping only moves the Fermi level in the static crystal's bands, which is crude at 10²¹ per cm³. Phonon drag and polarons are left out, and whether the crystal can be so doped or so heated isn't calculated.", "The remaining notes are on the crystal's structure and ground state.", "r²SCAN makes azides too stable beside N₂. So an azide can seem stable though the real one would release energy by giving off N₂.", "r²SCAN puts Cu's and Ag's filled d levels too high, so such a compound's gap is typically 0.8 to 1.5 eV too narrow, and can close."], "values": {"net_doping_per_cm3": [1e+18, 1e+19, 1e+20, 1e+21], "seebeck_coefficient_microvolt_per_K": {"300 K": [-684, -486, -288, -93], "600 K": [-738, -540, -341, -143], "900 K": [-766, -567, -369, -168]}, "seebeck_coefficient_with_scattering_by_density_of_states_microvolt_per_K": {"300 K": [-678, -480, -283, -87], "600 K": [-724, -525, -326, -121], "900 K": [-745, -547, -348, -144]}, "seebeck_coefficient_by_axis_microvolt_per_K": {"a": {"300 K": [-712, -513, -313, -104], "600 K": [-755, -557, -358, -155], "900 K": [-782, -583, -384, -184]}, "b": {"300 K": [-666, -467, -269, -89], "600 K": [-738, -540, -342, -154], "900 K": [-775, -577, -379, -183]}, "c": {"300 K": [-686, -487, -289, -92], "600 K": [-737, -538, -340, -139], "900 K": [-762, -564, -365, -164]}}, "conductivity_over_relaxation_time_1e18_per_ohm_m_s": {"300 K": [0.016, 0.16, 1.6, 16], "600 K": [0.015, 0.15, 1.5, 14], "900 K": [0.013, 0.13, 1.3, 12]}, "conductivity_over_relaxation_time_by_axis_1e18_per_ohm_m_s": {"a": {"300 K": [0.0032, 0.032, 0.33, 3.9], "600 K": [0.0036, 0.036, 0.36, 3.7], "900 K": [0.0034, 0.034, 0.34, 3.3]}, "b": {"300 K": [0.007, 0.07, 0.69, 5.8], "600 K": [0.0062, 0.062, 0.61, 5.8], "900 K": [0.0056, 0.056, 0.55, 5.2]}, "c": {"300 K": [0.037, 0.37, 3.8, 38], "600 K": [0.036, 0.36, 3.6, 34], "900 K": [0.031, 0.31, 3.1, 28]}}, "fermi_level_above_the_conduction_band_bottom_eV": {"300 K": [-0.15, -0.09, -0.03, 0.07], "600 K": [-0.34, -0.22, -0.1, 0.05], "900 K": [-0.55, -0.37, -0.19, 0.02]}, "conductivity_mass_in_electron_masses": {"300 K": [1.8, 1.8, 1.8, 1.8], "600 K": [1.9, 1.9, 1.9, 2.0], "900 K": [2.1, 2.1, 2.1, 2.3]}, "seebeck_mass_in_electron_masses": {"300 K": [4.4, 4.4, 4.3, 3.3], "600 K": [3.3, 3.3, 3.3, 2.8], "900 K": [2.7, 2.7, 2.7, 2.4]}, "highest_power_factor_over_relaxation_time_1e10_W_per_m_K2_s": {"300 K": 18, "600 K": 31, "900 K": 35}, "doping_at_that_power_factor_per_cm3": {"300 K": 4e+20, "600 K": 7e+20, "900 K": 8e+20}, "seebeck_coefficient_at_that_power_factor_microvolt_per_K": {"300 K": -169, "600 K": -179, "900 K": -188}, "gap_of_these_bands_eV": 3.54}, "structure": {"cell": {"a": 13.205, "b": 5.857, "c": 9.278}, "sites": [["Ag", "4a", 0, 0.0774, 0], ["Ag", "8b", 0.1374, 0.4087, 0.4387], ["N", "4a", 0, 0.2939, 0.5876], ["N", "4a", 0, 0.3234, 0.713], ["N", "4a", 0, 0.3585, 0.8378], ["N", "8b", 0.1979, 0.1288, 0.1697], ["O", "8b", 0.1122, 0.1676, 0.2238], ["O", "8b", 0.2016, 0.0614, 0.0399], ["O", "8b", 0.2235, 0.3416, 0.7399]], "relaxed_in": "r²SCAN", "starting_structure": "a measured one from the Crystallography Open Database"}, "ground_state": {"method": "r²SCAN", "program": "dft", "energy_above_hull_meV_per_atom": 168, "magnetic_order": "none"}, "notes_on_the_results": {"notes": ["The bands are r²SCAN's, corrected by a fit to HSE06's own levels at 48 k-points. Near the edges the fit misses a point that is left out of it by about 3 meV, on average.", "The bands have a gap of 3.54 eV, against a gap of 2.41 eV in r²SCAN with spin–orbit coupling.", "Within 0.3 eV of their bottom, the conduction bands have minima at the zone-boundary point k = (0.5, 0.5, 0) (one valley), at the zone-boundary point k = (1, 0, 0) (one valley, 0.01 eV higher), at a point near k = (1, 0.31, 0) (2 valleys, in one spin–orbit branch, 0.10 eV higher) and at a point near k = (0, 0.5, 0.5) (2 valleys, in one spin–orbit branch, 0.29 eV higher). Here k is in the reciprocal axes of the conventional cell. Valleys with a barrier of under 15 meV between them count as one. Where the coupling parts the spins, a valley that is named for a point may lie beside it. Where two bands cross, the interpolation can make the crossing look like a valley.", "The sums count the calculated bands' states within 1.2 eV of the band edges, with BoltzTraP2's limit on the Fermi function's argument (fd._FD_XMAX) set to 60. For the second set, our script finds the mean squared velocity at each energy in bins of 0.005 meV, on up to eight randomly shifted k-meshes.", "BoltzTraP2 interpolated the bands from 632 k-points that symmetry leaves distinct, and misses further points near the edges by about 1 meV. The crystal's lattice planes lie up to 9.3 Å apart, so each k-point near a band edge was put on a line of 12 across the zone, at right angles to those planes. As a check, the sums were repeated with lines of half as many, and with a Fourier series that is smoother from one line to the next, each time with other random shifts. That changes the given tables of Seebeck coefficients and conductivities by 3% or less, with a coefficient's size taken as at least 86 μV/K and at most 500."]}, "run_times": {"this_property": ["r²SCAN+SOC single point with band energies, 9 runs (28 atoms, 45 k-points): from 41 s (bands at 46 k-points) to 1.8 min (bands at 28 k-points) on 16 vCPUs, summing to 10 min.", "Gaussian-process model of a hybrid's correction to the bands, 4 runs: 2 to 4 s each on 4 vCPUs (AMD EPYC), summing to 11 s.", "HSE06+SOC single point with band energies, 7 runs (28 atoms, 12 k-points, bands at 6 k-points, light settings): 3.4 to 6.4 min each on 32 vCPUs (Intel Xeon), summing to 35 min.", "r²SCAN+SOC single point with band energies, 7 runs (28 atoms, 45 k-points): from 76 s (bands at 58 k-points) to 7.4 min (bands at 57 k-points) on 16 vCPUs (Intel Xeon), summing to 19 min.", "BoltzTraP2, band interpolation and Boltzmann transport, 3 runs (28 atoms, 28 bands): from 36 s (487 irreducible k-points) to 48 s (632 irreducible k-points) on 4 vCPUs (AMD EPYC), summing to 2.0 min.", "BoltzTraP2, band interpolation and search for valleys (28 atoms, 28 bands, 234 irreducible k-points): 3 s on 4 vCPUs (AMD EPYC).", "Together these used 27 vCPU-hours."]}}